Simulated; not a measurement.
{"series": "Ions by the loss of Cl from FeCl(CO)ₙ, in the gas", "what_changes": "the number of CO ligands, n", "about": "These values are gathered from the members' own records, and the series may have further members that aren't given here. A pair of members is compared in the methods that have both. The methods disagree on it if two put it in opposite orders, each by more than any stated margin, and it's otherwise too close to tell if one is within that margin. Signs are counted likewise. A percentage is null where the mean size is within the margin. Agreement between methods doesn't show that they're right.", "quantities": [{"quantity": "the threshold at 0 K of dissociative attachment, with the electron on what is lost, in eV", "methods_and_checks": ["A threshold is the least energy that an electron has to bring for the parts at rest, with no barrier or resonance calculated, and a negative one means that the step gives out energy. Single points in PySCF, in a triple-zeta basis with diffuse functions (quadruple zeta for CCSD(T)), on ωB97X-D3(BJ) structures, with a shared spin–orbit shift and, unless the value is vertical, zero-point energy. A member may never have been made. Each ion has the lowest form that any start reached. Other isomers weren't searched for, and may lie lower. Thresholds of attachment aren't checked against measurements."], "members": [{"member": "e⁻ + FeCl → Fe + Cl⁻", "note": "The methods disagree on the spin of FeCl: the quartet is lower in ωB97M-V, by up to 0.14 eV. The relaxed FeCl is taken as the sextet in every method.", "ωB97M-V": -0.25, "PBE0-D3(BJ)": 0.17, "r²SCAN-D4": 0.32, "B2GP-PLYP-D3(BJ)": -0.12, "CCSD(T)": -0.07}, {"member": "e⁻ + FeCl(CO) → Fe(CO) + Cl⁻", "note": "The methods disagree on the spin of Fe(CO): in CCSD(T) the triplet, at the anion's structure, is 0.06 eV below the relaxed quintet that is given, in electronic energy. The methods disagree on the spin of Fe(CO): the triplet is lower in ωB97M-V, by up to 0.18 eV. The relaxed Fe(CO) is taken as the quintet in every method. In the reference determinant of B2GP-PLYP-D3(BJ), FeCl(CO) is a mixture of spins (⟨S²⟩ is 4.22, against 3.75 for a pure quartet), which makes B2GP-PLYP-D3(BJ) less sure.", "ωB97M-V": 1.4, "PBE0-D3(BJ)": 1.3, "r²SCAN-D4": 1.29, "B2GP-PLYP-D3(BJ)": 0.89, "CCSD(T)": 1.41}, {"member": "e⁻ + FeCl(CO)2 → Fe(CO)2 + Cl⁻", "note": "The methods disagree on the spin of FeCl(CO)2: the doublet is lower in r²SCAN-D4 and B2GP-PLYP-D3(BJ), by up to 0.22 eV. The relaxed FeCl(CO)2 is taken as the quartet in every method. The double hybrid lies 0.76 eV outside the other functionals' range for this value. Either side may be wrong, as where one determinant describes a species badly. Its own record has more doubts.", "ωB97M-V": 0.7, "PBE0-D3(BJ)": 0.71, "r²SCAN-D4": 0.8, "B2GP-PLYP-D3(BJ)": -0.07, "CCSD(T)": 0.47}, {"member": "e⁻ + FeCl(CO)3 → Fe(CO)3 + Cl⁻", "note": "The methods disagree on the spin of FeCl(CO)3: the quartet is lower in ωB97M-V, by up to 0.09 eV. The relaxed FeCl(CO)3 is taken as the doublet in every method. In the reference determinant of CCSD(T), Fe(CO)3 is a mixture of spins (⟨S²⟩ is 2.20, against 2.00 for a pure triplet), which makes CCSD(T) and B2GP-PLYP-D3(BJ) less sure.", "ωB97M-V": 0.07, "PBE0-D3(BJ)": -0.06, "r²SCAN-D4": -0.12, "B2GP-PLYP-D3(BJ)": 0.04, "CCSD(T)": 0.08}, {"member": "e⁻ + FeCl(CO)4 → Fe(CO)4 + Cl⁻", "note": "The methods disagree on the spin of Fe(CO)4: the singlet is lower in B2GP-PLYP-D3(BJ), by up to 1.11 eV. The relaxed Fe(CO)4 is taken as the triplet in every method. In the reference determinant of B2GP-PLYP-D3(BJ), Fe(CO)4 is a mixture of spins (⟨S²⟩ is 2.44, against 2.00 for a pure triplet), which makes B2GP-PLYP-D3(BJ) less sure.", "ωB97M-V": -0.35, "PBE0-D3(BJ)": -0.45, "r²SCAN-D4": -0.5, "B2GP-PLYP-D3(BJ)": -0.36}], "agreement": {"margin": 0.05, "all methods": {"on_each_member's_sign": {"agree": 2, "disagree": 3}, "on_each_pair's_order": {"agree": 7, "disagree": 2, "too_close_to_tell": 1}}, "PBE0-D3(BJ) against ωB97M-V": {"on_each_member's_sign": {"agree": 3, "disagree": 2}, "on_each_pair's_order": {"agree": 9, "disagree": 1}, "mean_difference": 0.02, "mean_absolute_difference_as_percent_of_the_mean_size": 27.4, "mean_absolute_difference_in_changes_between_members_as_percent_of_their_mean_size": 27.2}, "r²SCAN-D4 against ωB97M-V": {"on_each_member's_sign": {"agree": 3, "disagree": 2}, "on_each_pair's_order": {"agree": 9, "disagree": 1}, "mean_difference": 0.044, "mean_absolute_difference_as_percent_of_the_mean_size": 40.4, "mean_absolute_difference_in_changes_between_members_as_percent_of_their_mean_size": 39.8}, "B2GP-PLYP-D3(BJ) against ωB97M-V": {"on_each_member's_sign": {"agree": 3, "disagree": 1, "too_close_to_tell": 1}, "on_each_pair's_order": {"agree": 8, "disagree": 1, "too_close_to_tell": 1}, "mean_difference": -0.238, "mean_absolute_difference_as_percent_of_the_mean_size": 52.3, "mean_absolute_difference_in_changes_between_members_as_percent_of_their_mean_size": 51.7}, "CCSD(T) against ωB97M-V": {"on_each_member's_sign": {"agree": 4, "disagree": 0}, "on_each_pair's_order": {"agree": 6, "disagree": 0}, "mean_difference": -0.0075, "mean_absolute_difference_as_percent_of_the_mean_size": 17.8, "mean_absolute_difference_in_changes_between_members_as_percent_of_their_mean_size": 22.0}}}, {"quantity": "the threshold at 0 K of dissociative ionisation, in eV", "methods_and_checks": ["A threshold is the least energy that an electron has to bring for the parts at rest, with no barrier or resonance calculated, and a negative one means that the step gives out energy. Single points in PySCF, in a triple-zeta basis with diffuse functions (quadruple zeta for CCSD(T)), on ωB97X-D3(BJ) structures, with a shared spin–orbit shift and, unless the value is vertical, zero-point energy. A member may never have been made. Each ion has the lowest form that any start reached. Other isomers weren't searched for, and may lie lower. The check that follows covers only the members that are marked as within it. On 16 measured thresholds of dissociative ionisation (of halomethanes, three hydrides and three carbonyls), ωB97M-V is off by a mean of 0.25 eV (2.1%), which passes the limit of 3% that was set beforehand, as do its trends."], "members": [{"member": "e⁻ + FeCl → Fe⁺ + Cl + 2 e⁻", "note": "The methods disagree on the spin of FeCl: the quartet is lower in ωB97M-V, by up to 0.14 eV. The relaxed FeCl is taken as the sextet in every method. The methods disagree on the spin of Fe⁺: the quartet is lower in ωB97M-V, by up to 0.13 eV. The relaxed Fe⁺ is taken as the sextet in every method.", "ωB97M-V": 11.41, "PBE0-D3(BJ)": 11.35, "r²SCAN-D4": 11.63, "B2GP-PLYP-D3(BJ)": 11.19, "CCSD(T)": 11.32}, {"member": "e⁻ + FeCl(CO) → Fe(CO)⁺ + Cl + 2 e⁻", "note": "In the reference determinant of B2GP-PLYP-D3(BJ), FeCl(CO) is a mixture of spins (⟨S²⟩ is 4.22, against 3.75 for a pure quartet), which makes B2GP-PLYP-D3(BJ) less sure.", "ωB97M-V": 11.28, "PBE0-D3(BJ)": 11.53, "r²SCAN-D4": 11.92, "B2GP-PLYP-D3(BJ)": 11.0, "CCSD(T)": 11.63}, {"member": "e⁻ + FeCl(CO)2 → Fe(CO)2⁺ + Cl + 2 e⁻", "note": "The methods disagree on the spin of FeCl(CO)2: the doublet is lower in r²SCAN-D4 and B2GP-PLYP-D3(BJ), by up to 0.22 eV. The relaxed FeCl(CO)2 is taken as the quartet in every method. In the reference determinant of B2GP-PLYP-D3(BJ), FeCl(CO)2 is a mixture of spins (⟨S²⟩ is 4.12, against 3.75 for a pure quartet), which makes B2GP-PLYP-D3(BJ) less sure.", "ωB97M-V": 10.56, "PBE0-D3(BJ)": 10.64, "r²SCAN-D4": 11.01, "B2GP-PLYP-D3(BJ)": 10.27, "CCSD(T)": 10.64}, {"member": "e⁻ + FeCl(CO)3 → Fe(CO)3⁺ + Cl + 2 e⁻", "note": "The methods disagree on the spin of FeCl(CO)3: the quartet is lower in ωB97M-V, by up to 0.09 eV. The relaxed FeCl(CO)3 is taken as the doublet in every method. ωB97M-V is 0.49 eV from CCSD(T) for this value, so the main value is unsure. Its own record has more doubts.", "ωB97M-V": 10.28, "PBE0-D3(BJ)": 10.51, "r²SCAN-D4": 11.28, "B2GP-PLYP-D3(BJ)": 10.86, "CCSD(T)": 10.76}, {"member": "e⁻ + FeCl(CO)4 → Fe(CO)4⁺ + Cl + 2 e⁻", "note": "The methods disagree on the spin of Fe(CO)4⁺: the quartet is lower in ωB97M-V, by up to 0.05 eV. The relaxed Fe(CO)4⁺ is taken as the doublet in every method.", "ωB97M-V": 10.2, "PBE0-D3(BJ)": 10.36, "r²SCAN-D4": 10.81, "B2GP-PLYP-D3(BJ)": 10.7}], "agreement": {"margin": 0.05, "all methods": {"on_each_member's_sign": {"agree": 5, "disagree": 0}, "on_each_pair's_order": {"agree": 7, "disagree": 3}}, "PBE0-D3(BJ) against ωB97M-V": {"on_each_member's_sign": {"agree": 5, "disagree": 0}, "on_each_pair's_order": {"agree": 9, "disagree": 1}, "mean_difference": 0.132, "mean_absolute_difference_as_percent_of_the_mean_size": 1.5, "mean_absolute_difference_in_changes_between_members_as_percent_of_their_mean_size": 22.5}, "r²SCAN-D4 against ωB97M-V": {"on_each_member's_sign": {"agree": 5, "disagree": 0}, "on_each_pair's_order": {"agree": 8, "disagree": 2}, "mean_difference": 0.584, "mean_absolute_difference_as_percent_of_the_mean_size": 5.4, "mean_absolute_difference_in_changes_between_members_as_percent_of_their_mean_size": 51.2}, "B2GP-PLYP-D3(BJ) against ωB97M-V": {"on_each_member's_sign": {"agree": 5, "disagree": 0}, "on_each_pair's_order": {"agree": 8, "disagree": 2}, "mean_difference": 0.058, "mean_absolute_difference_as_percent_of_the_mean_size": 3.5, "mean_absolute_difference_in_changes_between_members_as_percent_of_their_mean_size": 73.7}, "CCSD(T) against ωB97M-V": {"on_each_member's_sign": {"agree": 4, "disagree": 0}, "on_each_pair's_order": {"agree": 4, "disagree": 2}, "mean_difference": 0.205, "mean_absolute_difference_as_percent_of_the_mean_size": 2.3, "mean_absolute_difference_in_changes_between_members_as_percent_of_their_mean_size": 48.2}}}, {"quantity": "the threshold at 0 K of dissociative attachment, with the electron on what remains, in eV", "methods_and_checks": ["A threshold is the least energy that an electron has to bring for the parts at rest, with no barrier or resonance calculated, and a negative one means that the step gives out energy. Single points in PySCF, in a triple-zeta basis with diffuse functions (quadruple zeta for CCSD(T)), on ωB97X-D3(BJ) structures, with a shared spin–orbit shift and, unless the value is vertical, zero-point energy. A member may never have been made. Each ion has the lowest form that any start reached. Other isomers weren't searched for, and may lie lower. Thresholds of attachment aren't checked against measurements."], "members": [{"member": "e⁻ + FeCl → Fe⁻ + Cl", "note": "The methods disagree on the spin of FeCl: the quartet is lower in ωB97M-V, by up to 0.14 eV. The relaxed FeCl is taken as the sextet in every method.", "ωB97M-V": 3.23, "PBE0-D3(BJ)": 3.45, "r²SCAN-D4": 3.43, "B2GP-PLYP-D3(BJ)": 3.33, "CCSD(T)": 3.52}, {"member": "e⁻ + FeCl(CO) → Fe(CO)⁻ + Cl", "note": "In the reference determinant of B2GP-PLYP-D3(BJ), FeCl(CO) is a mixture of spins (⟨S²⟩ is 4.22, against 3.75 for a pure quartet), which makes B2GP-PLYP-D3(BJ) less sure. In ωB97M-V, Fe(CO)⁻ is a mixture of spins (⟨S²⟩ is 4.17, against 3.75 for a pure quartet), and no energy is corrected for that.", "ωB97M-V": 4.01, "PBE0-D3(BJ)": 3.98, "r²SCAN-D4": 3.96, "B2GP-PLYP-D3(BJ)": 3.68, "CCSD(T)": 3.73}, {"member": "e⁻ + FeCl(CO)2 → Fe(CO)2⁻ + Cl", "note": "The methods disagree on the spin of FeCl(CO)2: the doublet is lower in r²SCAN-D4 and B2GP-PLYP-D3(BJ), by up to 0.22 eV. The relaxed FeCl(CO)2 is taken as the quartet in every method. The methods disagree on the spin of Fe(CO)2⁻: the quartet is lower in r²SCAN-D4, by up to 0.31 eV. The relaxed Fe(CO)2⁻ is taken as the doublet in every method. Its own record has more doubts.", "ωB97M-V": 3.41, "PBE0-D3(BJ)": 3.2, "r²SCAN-D4": 3.15, "B2GP-PLYP-D3(BJ)": 3.29, "CCSD(T)": 3.15}, {"member": "e⁻ + FeCl(CO)3 → Fe(CO)3⁻ + Cl", "note": "The methods disagree on the spin of FeCl(CO)3: the quartet is lower in ωB97M-V, by up to 0.09 eV. The relaxed FeCl(CO)3 is taken as the doublet in every method. The methods disagree on the spin of Fe(CO)3⁻: the quartet is lower in B2GP-PLYP-D3(BJ), by up to 0.21 eV. The relaxed Fe(CO)3⁻ is taken as the doublet in every method. Its own record has more doubts.", "ωB97M-V": 2.3, "PBE0-D3(BJ)": 1.89, "r²SCAN-D4": 1.53, "B2GP-PLYP-D3(BJ)": 2.07, "CCSD(T)": 1.85}, {"member": "e⁻ + FeCl(CO)4 → Fe(CO)4⁻ + Cl", "note": "In the reference determinant of B2GP-PLYP-D3(BJ), Fe(CO)4⁻ is a mixture of spins (⟨S²⟩ is 1.73, against 0.75 for a pure doublet), which makes B2GP-PLYP-D3(BJ) less sure.", "ωB97M-V": 1.32, "PBE0-D3(BJ)": 0.89, "r²SCAN-D4": 0.49, "B2GP-PLYP-D3(BJ)": 1.07}], "agreement": {"margin": 0.05, "all methods": {"on_each_member's_sign": {"agree": 5, "disagree": 0}, "on_each_pair's_order": {"agree": 9, "disagree": 1}}, "PBE0-D3(BJ) against ωB97M-V": {"on_each_member's_sign": {"agree": 5, "disagree": 0}, "on_each_pair's_order": {"agree": 9, "disagree": 1}, "mean_difference": -0.172, "mean_absolute_difference_as_percent_of_the_mean_size": 9.1, "mean_absolute_difference_in_changes_between_members_as_percent_of_their_mean_size": 25.9}, "r²SCAN-D4 against ωB97M-V": {"on_each_member's_sign": {"agree": 5, "disagree": 0}, "on_each_pair's_order": {"agree": 9, "disagree": 1}, "mean_difference": -0.342, "mean_absolute_difference_as_percent_of_the_mean_size": 14.8, "mean_absolute_difference_in_changes_between_members_as_percent_of_their_mean_size": 42.8}, "B2GP-PLYP-D3(BJ) against ωB97M-V": {"on_each_member's_sign": {"agree": 5, "disagree": 0}, "on_each_pair's_order": {"agree": 9, "disagree": 0, "too_close_to_tell": 1}, "mean_difference": -0.166, "mean_absolute_difference_as_percent_of_the_mean_size": 7.2, "mean_absolute_difference_in_changes_between_members_as_percent_of_their_mean_size": 15.3}, "CCSD(T) against ωB97M-V": {"on_each_member's_sign": {"agree": 4, "disagree": 0}, "on_each_pair's_order": {"agree": 5, "disagree": 1}, "mean_difference": -0.175, "mean_absolute_difference_as_percent_of_the_mean_size": 9.9, "mean_absolute_difference_in_changes_between_members_as_percent_of_their_mean_size": 42.2}}}]}